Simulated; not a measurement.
{"subject": "Diffusion of P in place of Al, with one Al vacancy, along the coincidence interface of IrAl(110) with O-terminated α-quartz SiO2(0001)", "series": ["Vacancies, alone or with a guest, diffusing along the coincidence interface of IrAl(110) with O-terminated α-quartz SiO2(0001), in which the moving element changes", "Diffusion of P in place of Al, with one Al vacancy, along interfaces of IrAl (CsCl type), in which the liner or cap changes"], "method": "Plane-wave PAW r²SCAN, at a cutoff of 570 eV, with no spin–orbit coupling, zero-point energy, tunnelling or entropy. The periodic cell has 228 sites and one defect, 8.5 Å from its images. Its size is fixed, as are the atoms at its second interface, 12.9 Å away through the IrAl and 11.5 Å on the other side. The perfect crystal's cell has 128 sites, and meshes that are about as dense. A learned potential proposed the defect's forms and the hops between them, some of several atoms at once, from 4.5 Å into the IrAl, where heights are negative, to 1.0 Å beyond the interface. The guest wasn't tried on the sites of the SiO2 or inside that, where it may lie lower. An optimiser of ours then relaxed on r²SCAN's forces the forms that might be lowest, and the forms and saddles of the lowest routes, aiming at 0.03 eV/Å, on 3 k-points and with a Gaussian smearing of 0.25 eV. Those runs had no spin. It passed by those of the host's hops that the potential, corrected by the case's DFT results, put about 0.3 eV or more under their route's top. For some lesser hop it found only a path that stays under the route's top, and no saddle. Hops in which atoms pass from site to site in a ring round the cell, or that take an antisite about half its width from the rest of the defect, were left out. Each relaxed hop was traced from end to end, in steps that move no atom by more than about 1 Å, so a short one may have no points but its ends and its top. No frequencies were calculated. Each energy is a single point on 19 k-points, with a search for lower electronic states, extrapolated from a smearing of 0.15 eV. There the program solves a few k-points and interpolates to the rest, and the search's trials take a coarser mesh. The other methods are such single points on r²SCAN's deciding structures, on 19 k-points, scaled to their own volume of IrAl: PBEsol (510 eV, lengths × 0.9984) and RPBE (510 eV, lengths × 1.0128). Lengths, charges and moments are r²SCAN's. A route is a chain of hops that carries P on without end, at least partly along the named direction, and its migration barrier is its highest point over that defect's lowest form. A guest and its vacancy or extra atom travel together, within about half the cell's width, so routes on which they part are left out. Of the host's atoms only Al was sent from site to site, so forms and routes with antisites weren't sought, though any that turned up count. They could raise or lower the barrier. Each migration barrier counts from the lowest state in its own cell, so where the interface binds the mover it can have a higher one than the crystal and still carry more.", "known_errors": "In random cases without a gap, a second search, twice as hard and on another potential, changed the easiest direction's value by 0.03 eV on average (2% of the mean value), and by over 0.1 eV in 4 of 32, and the other direction's by 0.02 eV on average (1% of the mean value), and by over 0.1 eV in 3 of 32. In tests, mostly of metals' grain boundaries, a new search in a cell of about twice the area changed the easiest direction's value by 0.15 eV on average (8% of the mean value), and by over 0.1 eV in 7 of 12, and the other direction's by 0.13 eV on average (6% of the mean value), and by over 0.1 eV in 3 of 11. One ordered boundary or interface at 0 K isn't a real one, which is more disordered and has many routes. Perfect IrAl is barely stable against vacancies, and in r²SCAN slightly unstable. ", "lab_check": "This sort missed its lab check, of activation energies along wires' interfaces. Differences between liners or caps were off by 0.39 eV, or 128% of their measured size. Real liners and caps are often amorphous, and ours are crystals.", "clean_interface": {"method": "r²SCAN", "surface_cells_of_wire_and_partner": [10, 6], "angle_between_their_shortest_lattice_vectors_deg": 0.0, "wire_strain_percent": 0, "partner_principal_strains_percent": [1.4, -0.6], "wire_thickness_A": 12.9, "partner_thickness_A": 11.5, "wire_atoms_in_a_full_layer": 20, "wire_atoms_added_at_the_interface": 6, "wires_outer_layers": [{"atoms": 6, "spacing_from_the_partners_first_layer_A": 0.51}, {"atoms": 20, "spacing_from_the_partners_first_layer_A": 2.4}], "pairs_across_the_interface": {"Al-O": {"shortest_A": 1.7, "within_2.24_A": {"pairs_per_nm2": 14.2, "mean_A": 1.84}}, "Al-Si": {"shortest_A": 3.0}, "Ir-O": {"shortest_A": 3.05}, "Ir-Si": {"shortest_A": 4.02}}, "work_of_parting_one_layer_within_the_wire_J_m2": 3.75, "partner": "Every layer of it has distorted, by 0.19 to 1.0 Å.", "found_by": "learned potentials' searches over translations and the number of the wire's formula units, with the lowest forms relaxed in r²SCAN. The orientation and termination were chosen, and the interface was kept sharp.", "antisites": "The clean interface already has Ir on sites of the crystal's Al (1.3 to 1.4 Å from the plane). Sites here are named by their atoms in the clean cell. So a guest or vacancy in such an atom's place is really on the other sublattice, and its binding includes that antisite's removal, while the other element in its place restores the crystal's order."}, "in_the_perfect_crystal": [{"defect": "P in place of Al, with one Al vacancy", "searched": {"PET-MAD": {"starts": 20, "forms": 4, "paths": 5}, "r²SCAN": {"forms": 2, "paths": 2}}, "forms": [{"form": "A", "P": {"neighbours_A": {"Ir": [2.41, 2.42, 2.42, 2.42, 2.67, 2.68, 2.68, 2.7]}, "next_atom_beyond_those_A": 3.03, "Voronoi_volume_A3": 13.3, "from_the_nearest_Al_site_A": 0.23, "Bader_charge_e": 0.11}, "emptiest_Al_site_before_it_was_emptied": {"neighbours_A": {"Ir": [2.59, 2.59, 2.59, 2.59, 2.59, 2.59, 2.59, 2.59], "Al": [2.99, 2.99, 2.99, 2.99, 2.99, 2.99]}, "next_atom_beyond_those_A": 4.23, "Voronoi_volume_A3": 13.4}, "nearest_atom_to_that_site_now_A": 2.58, "P_to_that_A": 2.77, "over_the_lowest_form_eV": {"r²SCAN": 0.0}}, {"form": "B", "P": {"neighbours_A": {"Ir": [2.46, 2.46, 2.54, 2.54, 2.55, 2.55, 2.62, 2.62], "Al": [2.98, 2.99, 3.02, 3.03, 3.1, 3.1]}, "next_atom_beyond_those_A": 4.18, "Voronoi_volume_A3": 12.9, "from_the_nearest_Al_site_A": 0.09, "Bader_charge_e": 0.1}, "emptiest_Al_site_before_it_was_emptied": {"neighbours_A": {"Ir": [2.59, 2.59, 2.59, 2.59, 2.59, 2.59, 2.59, 2.59], "Al": [2.99, 2.99, 2.99, 2.99, 2.99, 2.99]}, "next_atom_beyond_those_A": 4.23, "Voronoi_volume_A3": 13.4}, "nearest_atom_to_that_site_now_A": 2.6, "P_to_that_A": 4.14, "over_the_lowest_form_eV": {"r²SCAN": 0.43}}], "main_hops": [{"hop": 1, "between_forms": ["A", "A"], "atoms_that_move_A": [["P", 2.54]], "P_at_the_top": {"neighbours_A": {"Ir": [2.19, 2.2, 2.2, 2.2]}, "next_atom_beyond_those_A": 3.34, "Voronoi_volume_A3": 16.2, "Bader_charge_e": 0.45}, "top_over_its_two_ends_eV": {"r²SCAN": [0.76, 0.76]}, "top_over_the_lowest_form_eV": {"r²SCAN": 0.76}}, {"hop": 2, "between_forms": ["A", "B"], "atoms_that_move_A": [["Al", 2.87]], "Al_at_the_top": {"neighbours_A": {"Ir": [2.3, 2.3, 2.33, 2.33]}, "next_atom_beyond_those_A": 3.25, "Voronoi_volume_A3": 17.3, "Bader_charge_e": 2.18}, "top_over_its_two_ends_eV": {"r²SCAN": [2.63, 2.19]}, "top_over_the_lowest_form_eV": {"r²SCAN": 2.63}}], "lowest_route_in_any_direction": {"hops_in_a_repeat": 5, "repeat_A": 2.99, "highest_hop": 2, "migration_barrier_eV": {"r²SCAN": 2.63, "PBEsol": 2.56, "RPBE": 2.32}}}], "at_the_interface": [{"defect": "P in place of Al, with one Al vacancy", "searched": {"PET-MAD": {"starts": 292, "forms": 343, "paths": 399}, "r²SCAN": {"forms": 99, "paths": 62, "further_tops_looked_at": 22}}, "forms": [{"form": "A", "P": {"height_A": -1.79, "neighbours_A": {"Ir": [2.36, 2.4, 2.47, 2.47, 2.49, 2.49]}, "next_atom_beyond_those_A": 2.95, "Voronoi_volume_A3": 16.3, "from_the_nearest_Al_site_A": 0.23, "Bader_charge_e": -0.04}, "emptiest_Al_site_before_it_was_emptied": {"height_A": -3.76, "neighbours_A": {"Ir": [2.5, 2.56, 2.56, 2.57, 2.58, 2.59, 2.6, 2.6]}, "next_atom_beyond_those_A": 2.93, "Voronoi_volume_A3": 13.3}, "nearest_atom_to_that_site_now_A": 2.33, "P_to_that_A": 2.85, "over_the_lowest_form_eV": {"r²SCAN": 0.0}}, {"form": "B", "P": {"height_A": -3.66, "neighbours_A": {"Ir": [2.34, 2.45, 2.47, 2.48, 2.53, 2.58, 2.6, 2.63]}, "next_atom_beyond_those_A": 3.0, "Voronoi_volume_A3": 12.9, "from_the_nearest_Al_site_A": 0.13, "Bader_charge_e": 0.15}, "emptiest_Al_site_before_it_was_emptied": {"height_A": -3.76, "neighbours_A": {"Ir": [2.5, 2.56, 2.56, 2.57, 2.58, 2.59, 2.6, 2.6]}, "next_atom_beyond_those_A": 2.93, "Voronoi_volume_A3": 13.3}, "nearest_atom_to_that_site_now_A": 2.35, "P_to_that_A": 2.95, "over_the_lowest_form_eV": {"r²SCAN": 0.96}}, {"form": "C", "P": {"height_A": -1.68, "neighbours_A": {"Ir": [2.39, 2.44, 2.45, 2.47, 2.48, 2.68], "Al": [2.91, 2.99, 3.0]}, "next_atom_beyond_those_A": 3.26, "Voronoi_volume_A3": 16.3, "from_the_nearest_Al_site_A": 0.23, "Bader_charge_e": -0.03, "moment_muB": -0.0}, "emptiest_Al_site_before_it_was_emptied": {"height_A": -1.05, "neighbours_A": {"O": [1.96]}, "next_atom_beyond_those_A": 2.54, "Voronoi_volume_A3": 16.0}, "nearest_atom_to_that_site_now_A": 2.06, "P_to_that_A": 4.07, "over_the_lowest_form_eV": {"r²SCAN": 1.72}}, {"form": "D", "P": {"height_A": -1.76, "neighbours_A": {"Ir": [2.43, 2.43, 2.44, 2.45, 2.49]}, "next_atom_beyond_those_A": 2.75, "Voronoi_volume_A3": 14.9, "from_the_nearest_Al_site_A": 0.72, "Bader_charge_e": 0.04}, "emptiest_Al_site_before_it_was_emptied": {"height_A": 0.39, "neighbours_A": {"O": [1.71, 1.8]}, "next_atom_beyond_those_A": 2.42, "Voronoi_volume_A3": 14.9}, "nearest_atom_to_that_site_now_A": 1.72, "P_to_that_A": 4.0, "host_atoms_well_off_their_sites": 2, "over_the_lowest_form_eV": {"r²SCAN": 2.43}}, {"form": "E", "P": {"height_A": -3.59, "neighbours_A": {"Ir": [2.28, 2.35, 2.38, 2.42, 2.51, 2.71, 2.72, 2.84], "Al": [2.85]}, "next_atom_beyond_those_A": 3.08, "Voronoi_volume_A3": 12.8, "from_the_nearest_Al_site_A": 0.23, "Bader_charge_e": 0.21}, "emptiest_Al_site_before_it_was_emptied": {"height_A": -1.05, "neighbours_A": {"O": [1.93]}, "next_atom_beyond_those_A": 2.55, "Voronoi_volume_A3": 15.6}, "nearest_atom_to_that_site_now_A": 2.11, "P_to_that_A": 4.49, "over_the_lowest_form_eV": {"r²SCAN": 2.63}}, {"form": "F", "P": {"height_A": -1.8, "neighbours_A": {"Ir": [2.34, 2.38, 2.46, 2.47, 2.48, 2.68], "Al": [2.91]}, "next_atom_beyond_those_A": 2.95, "Voronoi_volume_A3": 14.5, "from_the_nearest_Al_site_A": 0.76, "Bader_charge_e": 0.09, "moment_muB": 0.0}, "emptiest_Al_site_before_it_was_emptied": {"height_A": -1.05, "neighbours_A": {"O": [1.93]}, "next_atom_beyond_those_A": 2.55, "Voronoi_volume_A3": 15.6}, "nearest_atom_to_that_site_now_A": 2.39, "P_to_that_A": 5.3, "host_atoms_well_off_their_sites": 1, "over_the_lowest_form_eV": {"r²SCAN": 2.82}}, {"form": "G", "P": {"height_A": -0.13, "neighbours_A": {"Ir": [2.18, 2.18]}, "next_atom_beyond_those_A": 2.63, "Voronoi_volume_A3": 19.9, "from_the_nearest_Al_site_A": 2.01, "Bader_charge_e": 0.28, "moment_muB": 0.0}, "emptiest_Al_site_before_it_was_emptied": {"height_A": -1.58, "neighbours_A": {"Ir": [2.55, 2.57, 2.58, 2.63, 2.63, 2.7], "Al": [2.91, 2.91, 3.0, 3.0, 3.15]}, "next_atom_beyond_those_A": 3.5, "Voronoi_volume_A3": 17.2}, "nearest_atom_to_that_site_now_A": 2.52, "P_to_that_A": 2.67, "over_the_lowest_form_eV": {"r²SCAN": 2.83}}, {"form": "H", "P": {"height_A": -2.44, "neighbours_A": {"Ir": [2.14, 2.19, 2.22, 2.28, 2.49]}, "next_atom_beyond_those_A": 2.92, "Voronoi_volume_A3": 14.6, "from_the_nearest_Al_site_A": 1.64, "Bader_charge_e": 0.49}, "emptiest_Al_site_before_it_was_emptied": {"height_A": -0.84, "neighbours_A": {"O": [1.89]}, "next_atom_beyond_those_A": 2.59, "Voronoi_volume_A3": 15.9}, "nearest_atom_to_that_site_now_A": 2.21, "P_to_that_A": 3.09, "over_the_lowest_form_eV": {"r²SCAN": 2.89}}, {"form": "I", "P": {"height_A": -1.36, "neighbours_A": {"Ir": [2.16, 2.23, 2.31, 2.37]}, "next_atom_beyond_those_A": 3.04, "Voronoi_volume_A3": 18.0, "from_the_nearest_Al_site_A": 1.89, "Bader_charge_e": 0.29}, "emptiest_Al_site_before_it_was_emptied": {"height_A": -3.67, "neighbours_A": {"Ir": [2.48, 2.55, 2.56, 2.58, 2.6, 2.61, 2.62, 2.65]}, "next_atom_beyond_those_A": 2.97, "Voronoi_volume_A3": 13.5}, "nearest_atom_to_that_site_now_A": 2.29, "P_to_that_A": 3.18, "host_atoms_well_off_their_sites": 2, "over_the_lowest_form_eV": {"r²SCAN": 2.95}}], "main_hops": [{"hop": 1, "between_forms": ["one that isn't listed", "G"], "atoms_that_move_A": [["P", 1.93]], "P_at_the_top": {"height_A": -0.55, "neighbours_A": {"O": [1.74], "Ir": [2.18, 2.2]}, "next_atom_beyond_those_A": 2.97, "Voronoi_volume_A3": 17.2, "Bader_charge_e": 0.77, "moment_muB": 0.0}, "top_over_the_lowest_form_eV": {"r²SCAN": 3.16}}, {"hop": 2, "between_forms": ["D", "F"], "atoms_that_move_A": [["Al", 2.24]], "Al_at_the_top": {"height_A": -0.14, "neighbours_A": {"O": [1.67]}, "next_atom_beyond_those_A": 2.43, "Voronoi_volume_A3": 18.3, "Bader_charge_e": 2.26, "moment_muB": 0.0}, "top_over_its_two_ends_eV": {"r²SCAN": [0.73, 0.34]}, "top_over_the_lowest_form_eV": {"r²SCAN": 3.16}}, {"hop": 3, "between_forms": ["one that isn't listed", "one that isn't listed"], "atoms_that_move_A": [["Al", 3.06]], "Al_at_the_top": {"height_A": -1.13, "neighbours_A": {"Ir": [2.42, 2.43, 2.63], "O": [2.93, 3.04], "Al": [2.96, 2.97]}, "next_atom_beyond_those_A": 3.45, "Voronoi_volume_A3": 20.9, "Bader_charge_e": 1.94, "moment_muB": -0.0}, "top_over_the_lowest_form_eV": {"r²SCAN": 3.17}}, {"hop": 4, "between_forms": ["G", "C"], "atoms_that_move_A": [["P", 2.73]], "P_at_the_top": {"height_A": -0.58, "neighbours_A": {"Ir": [2.13, 2.14]}, "next_atom_beyond_those_A": 2.93, "Voronoi_volume_A3": 22.4, "Bader_charge_e": 0.43, "moment_muB": 0.0}, "top_over_its_two_ends_eV": {"r²SCAN": [0.4, 1.51]}, "top_over_the_lowest_form_eV": {"r²SCAN": 3.23}}, {"hop": 5, "between_forms": ["H", "I"], "atoms_that_move_A": [["P", 1.56], ["Ir", 0.92], ["Al", 0.82]], "P_at_the_top": {"height_A": -1.92, "neighbours_A": {"Ir": [2.17, 2.2, 2.23, 2.35]}, "next_atom_beyond_those_A": 2.78, "Voronoi_volume_A3": 16.0, "Bader_charge_e": 0.35}, "top_over_its_two_ends_eV": {"r²SCAN": [0.35, 0.28]}, "top_over_the_lowest_form_eV": {"r²SCAN": 3.24}}, {"hop": 6, "between_forms": ["B", "E"], "atoms_that_move_A": [["Al", 3.3]], "Al_at_the_top": {"height_A": -2.66, "neighbours_A": {"Ir": [2.33, 2.34, 2.38, 2.44]}, "next_atom_beyond_those_A": 2.88, "Voronoi_volume_A3": 18.7, "Bader_charge_e": 2.12}, "top_over_its_two_ends_eV": {"r²SCAN": [3.08, 1.41]}, "top_over_the_lowest_form_eV": {"r²SCAN": 4.04}}], "lowest_route_along_[001]": {"hops_in_a_repeat": 46, "repeat_A": {"[001]": 14.97, "[1-10]": 8.47}, "highest_hop": 6, "migration_barrier_eV": {"r²SCAN": 4.04, "PBEsol": 3.93, "RPBE": 3.55}}, "lowest_route_along_[1-10]": {"hops_in_a_repeat": 28, "repeat_A": {"[001]": 0.0, "[1-10]": 8.47}, "highest_hop": 4, "migration_barrier_eV": {"r²SCAN": 3.23, "PBEsol": 3.35, "RPBE": 2.81}}}], "result": {"in the perfect crystal": {"migration_barrier_eV": {"r²SCAN": 2.63, "PBEsol": 2.56, "RPBE": 2.32}}, "along [001]": {"migration_barrier_eV": {"r²SCAN": 4.04, "PBEsol": 3.93, "RPBE": 3.55}}, "along [1-10]": {"migration_barrier_eV": {"r²SCAN": 3.23, "PBEsol": 3.35, "RPBE": 2.81}}, "easiest_top_over_the_lowest_state_in_the_perfect_crystal_eV": {"r²SCAN": 1.85, "PBEsol": 2.21, "RPBE": 1.64}, "easiest_direction_less_the_perfect_crystal_eV": {"r²SCAN": 0.6, "PBEsol": 0.79, "RPBE": 0.49}, "with_the_segregation_energy_counted": {"about": "That difference plus the segregation energy is the change in the activation energy of the flux that this defect carries, while it's dilute and in equilibrium with the perfect crystal. A strongly bound one soon fills its sites, and then gains less. Another defect may carry more.", "easiest_direction_less_the_perfect_crystal_eV": {"r²SCAN": -0.78, "PBEsol": -0.34, "RPBE": -0.67}, "agreement": "The methods agree on the sign. In r²SCAN, PBEsol and RPBE that flux has a lower activation energy along the interface. They span 0.44 eV, or 56% of the largest."}, "log10_rates": {"about": "The common logarithm of (kT/h) exp(−E/kT), per second, with that migration barrier as E. The prefactor is assumed, and entropies and correlation are left out, so it may be off by a few powers of ten. It's for a defect that is already there.", "at_100_C": {"easiest direction": {"r²SCAN": -30.7, "PBEsol": -32.4, "RPBE": -25.1, "spread": 7.3}, "perfect crystal": {"r²SCAN": -22.6, "PBEsol": -21.7, "RPBE": -18.4, "spread": 4.2}}, "at_400_C": {"easiest direction": {"r²SCAN": -11.0, "PBEsol": -11.9, "RPBE": -7.9, "spread": 4.0}, "perfect crystal": {"r²SCAN": -6.5, "PBEsol": -6.0, "RPBE": -4.2, "spread": 2.3}}}}, "structures": {"of": "P in place of Al, with one Al vacancy, at the interface, relaxed in r²SCAN", "cell_A": [[0.0, 8.4671, 0.0], [-14.9678, 0.0, 0.0], [-0.5509, -0.9643, 24.3807]], "interface_at_z_A": 12.19, "symbols": "Ir Ir Ir Ir Ir Ir Ir Ir Ir Ir Si Si Si Si Si Si O O O O O O O O O O O O Al Al Al Al Al Al Al Al Al Al Ir Ir Ir Ir Ir Ir Ir Ir Ir Ir Ir Ir Ir Ir Ir Ir Ir Ir Ir Ir Ir Ir Ir Ir Ir Ir Ir Ir Ir Ir Ir Ir Ir Ir Ir Ir Ir Ir Ir Ir Ir Ir Ir Ir Ir Ir Ir Ir Ir Ir O O O O O O O O O O O O Si Si Si Si Si Si O O O O O O O O O O O O Si Si Si Si Si Si O O O O O O O O O O O O Si Si Si Si Si Si O O O O O O O O O O O O Si Si Si Si Si Si O O O O O O O O O O O O Ir Ir Ir Al Al Al Al Al Al Al Al Al Al Al Al Al Al Al Al Al Al Al Al Al Al Al Al Al Al Al Al Al Al Al Al Al Al Al Al Al Al Al Al Al Al Al Al Al Al Al Al Al Al Al P", "lowest_form_A": [[3.05, -0.23, 0.2], [3.31, -4.6, 0.14], [6.31, -0.38, 0.15], [6.32, -4.42, 0.19], [9.28, -0.2, 0.21], [9.23, -4.55, 0.22], [12.12, -0.31, 0.22], [12.22, -4.42, 0.24], [0.27, -0.23, 0.21], [0.08, -4.5, 0.21], [0.24, -2.73, 21.72], [5.24, -2.66, 21.55], [10.26, -2.48, 21.78], [2.75, -6.89, 21.5], [7.68, -6.74, 21.75], [12.79, -6.76, 21.79], [1.25, -2.55, 22.99], [6.49, -2.48, 22.59], [11.62, -2.32, 22.66], [3.7, -6.8, 22.83], [9.06, -6.65, 22.62], [14.03, -6.82, 22.89], [3.99, -3.16, 22.41], [9.15, -2.93, 22.92], [13.97, -3.56, 22.31], [6.5, -6.99, 22.83], [11.67, -7.21, 22.92], [1.38, -7.52, 21.98], [4.18, -7.83, 24.22], [4.09, -3.41, 24.14], [7.1, -7.71, 24.37], [7.38, -3.42, 23.81], [10.08, -7.59, 23.8], [10.66, -2.52, 0.08], [13.04, -7.75, 24.34], [12.87, -3.31, 23.64], [0.79, -7.56, 23.6], [1.73, -2.67, 0.03], [3.22, -6.79, 2.18], [3.21, -2.57, 2.16], [6.19, -6.8, 2.15], [6.19, -2.55, 2.19], [9.19, -6.78, 2.21], [9.18, -2.55, 2.2], [12.18, -6.79, 2.19], [12.2, -2.53, 2.24], [0.2, -6.75, 2.2], [0.23, -2.56, 2.2], [3.21, -4.67, 4.28], [3.21, -0.44, 4.28], [6.19, -4.69, 4.28], [6.18, -0.42, 4.28], [9.18, -4.67, 4.3], [9.18, -0.44, 4.31], [12.18, -4.66, 4.31], [12.2, -0.43, 4.32], [0.23, -4.67, 4.31], [0.21, -0.42, 4.31], [3.2, -2.55, 6.38], [3.21, -6.79, 6.35], [6.2, -2.57, 6.37], [6.18, -6.78, 6.35], [9.19, -2.55, 6.38], [9.19, -6.8, 6.37], [12.19, -2.56, 6.37], [12.19, -6.78, 6.37], [0.21, -2.54, 6.39], [0.22, -6.79, 6.39], [3.22, -0.44, 8.52], [3.23, -4.66, 8.44], [6.16, -0.43, 8.47], [6.16, -4.64, 8.46], [9.17, -0.44, 8.47], [9.21, -4.67, 8.46], [12.18, -0.42, 8.48], [12.17, -4.66, 8.44], [0.24, -0.43, 8.53], [0.19, -4.64, 8.49], [3.27, -6.55, 10.58], [3.41, -2.66, 10.35], [6.18, -6.64, 10.5], [6.08, -2.51, 10.47], [9.2, -6.84, 10.47], [9.19, -2.6, 10.54], [12.14, -6.98, 10.62], [12.16, -2.36, 10.56], [0.26, -6.76, 10.5], [0.17, -2.53, 10.58], [1.87, -4.15, 12.92], [7.42, -4.26, 12.97], [12.76, -4.79, 13.82], [4.63, -8.49, 12.96], [10.13, -8.47, 13.08], [13.89, -8.14, 13.11], [2.84, -1.74, 13.91], [8.05, -1.55, 13.78], [12.94, -1.96, 13.94], [5.49, -5.86, 13.93], [10.48, -6.02, 14.17], [0.27, -5.96, 13.96], [3.84, -0.57, 14.32], [9.12, -8.96, 14.31], [13.61, -0.61, 14.47], [6.56, -4.74, 14.31], [11.48, -5.0, 14.85], [1.27, -4.79, 14.35], [0.49, -3.55, 15.03], [5.8, -3.42, 14.85], [10.73, -3.6, 15.16], [3.05, -7.78, 14.94], [8.3, -7.69, 14.88], [12.72, -8.06, 15.36], [4.97, -1.03, 15.39], [10.03, -1.1, 15.5], [-0.08, -1.02, 15.4], [7.61, -5.24, 15.43], [12.15, -5.57, 16.2], [2.42, -5.3, 15.37], [0.4, -2.39, 16.15], [5.49, -2.4, 16.07], [10.47, -2.45, 16.25], [2.91, -6.67, 16.11], [8.06, -6.65, 16.09], [12.74, -7.02, 16.61], [1.84, -2.16, 16.84], [6.84, -2.14, 16.92], [11.83, -2.16, 17.06], [4.33, -6.45, 16.84], [9.4, -6.44, 16.96], [14.22, -6.79, 17.14], [4.35, -2.99, 17.05], [9.34, -2.89, 17.31], [14.32, -2.87, 17.29], [6.88, -7.19, 17.05], [11.74, -7.55, 17.75], [1.84, -7.17, 17.23], [2.97, -2.72, 17.85], [7.89, -2.73, 18.0], [12.94, -2.66, 18.11], [5.48, -7.01, 17.83], [10.3, -6.97, 18.19], [0.51, -7.02, 18.12], [2.54, -4.12, 18.52], [7.44, -4.18, 18.54], [12.46, -4.0, 18.87], [5.1, -8.45, 18.46], [9.55, -8.21, 18.88], [0.21, -8.34, 19.01], [3.17, -1.62, 19.02], [7.95, -1.75, 19.29], [13.12, -1.52, 19.23], [5.65, -5.98, 19.06], [10.5, -5.77, 19.25], [0.62, -5.76, 19.14], [4.17, -9.01, 19.67], [8.73, -9.0, 20.0], [14.08, -8.96, 20.02], [6.52, -4.81, 19.71], [11.46, -4.68, 19.94], [1.67, -4.7, 19.76], [0.86, -3.48, 20.44], [5.57, -3.7, 20.35], [10.49, -3.59, 20.64], [3.37, -7.78, 20.3], [7.72, -8.01, 20.74], [13.09, -7.83, 20.64], [5.03, -1.22, 20.84], [9.79, -1.1, 21.1], [-0.18, -1.25, 21.23], [7.48, -5.39, 20.89], [12.34, -5.4, 21.1], [2.59, -5.4, 20.87], [13.54, -4.68, 10.88], [1.8, -8.86, 10.8], [10.87, -4.65, 10.92], [4.73, -4.67, 2.14], [4.7, -0.45, 2.08], [7.7, -4.66, 2.18], [7.7, -0.46, 2.17], [10.7, -4.69, 2.19], [10.69, -0.43, 2.23], [13.67, -4.65, 2.23], [13.7, -0.45, 2.15], [1.73, -4.7, 2.09], [1.7, -0.43, 2.22], [4.71, -2.55, 4.26], [4.68, -6.79, 4.23], [7.66, -2.54, 4.28], [7.69, -6.79, 4.25], [10.68, -2.54, 4.26], [10.69, -6.78, 4.27], [13.7, -2.54, 4.28], [13.69, -6.78, 4.26], [1.72, -2.55, 4.27], [1.72, -6.78, 4.25], [4.69, -0.48, 6.42], [4.69, -4.63, 6.42], [7.66, -0.44, 6.43], [7.71, -4.66, 6.41], [10.7, -0.44, 6.43], [10.67, -4.67, 6.41], [13.68, -0.43, 6.46], [13.7, -4.67, 6.42], [1.72, -0.44, 6.45], [1.71, -4.66, 6.42], [4.68, -6.82, 8.48], [7.66, -6.77, 8.45], [7.66, -2.56, 8.52], [10.71, -6.79, 8.51], [10.69, -2.53, 8.49], [13.68, -6.78, 8.53], [13.67, -2.53, 8.53], [1.76, -6.76, 8.5], [1.71, -2.57, 8.53], [4.54, -0.46, 11.03], [10.42, -6.67, 12.59], [7.61, -8.84, 10.58], [7.96, -4.84, 11.23], [10.46, -0.56, 11.3], [13.91, -6.22, 12.87], [13.94, -8.83, 11.35], [1.51, -4.68, 11.14], [2.17, -2.38, 12.45], [4.96, -6.77, 12.59], [7.6, -2.52, 12.45], [12.87, -3.29, 12.81], [4.77, -4.59, 10.4]], "top_of_the_easiest_route_A": [[3.05, -0.23, 0.2], [3.31, -4.6, 0.14], [6.31, -0.38, 0.15], [6.32, -4.42, 0.19], [9.28, -0.2, 0.21], [9.23, -4.55, 0.22], [12.12, -0.31, 0.22], [12.22, -4.42, 0.24], [0.27, -0.23, 0.21], [0.08, -4.5, 0.21], [0.24, -2.73, 21.72], [5.24, -2.66, 21.55], [10.26, -2.48, 21.78], [2.75, -6.89, 21.5], [7.68, -6.74, 21.75], [12.79, -6.76, 21.79], [1.25, -2.55, 22.99], [6.49, -2.48, 22.59], [11.62, -2.32, 22.66], [3.7, -6.8, 22.83], [9.06, -6.65, 22.62], [14.03, -6.82, 22.89], [3.99, -3.16, 22.41], [9.15, -2.93, 22.92], [13.97, -3.56, 22.31], [6.5, -6.99, 22.83], [11.67, -7.21, 22.92], [1.38, -7.52, 21.98], [4.18, -7.83, 24.22], [4.09, -3.41, 24.14], [7.1, -7.71, 24.37], [7.38, -3.42, 23.81], [10.08, -7.59, 23.8], [10.66, -2.52, 0.08], [13.04, -7.75, 24.34], [12.87, -3.31, 23.64], [0.79, -7.56, 23.6], [1.73, -2.67, 0.03], [3.24, -6.79, 2.18], [3.22, -2.56, 2.15], [6.2, -6.8, 2.15], [6.2, -2.55, 2.19], [9.2, -6.78, 2.21], [9.19, -2.55, 2.2], [12.18, -6.79, 2.18], [12.2, -2.53, 2.23], [0.21, -6.75, 2.18], [0.23, -2.56, 2.18], [3.23, -4.66, 4.26], [3.23, -0.45, 4.27], [6.22, -4.69, 4.29], [6.21, -0.43, 4.29], [9.2, -4.66, 4.31], [9.2, -0.44, 4.32], [12.19, -4.66, 4.3], [12.2, -0.43, 4.31], [0.24, -4.66, 4.28], [0.22, -0.42, 4.28], [3.23, -2.55, 6.34], [3.21, -6.79, 6.31], [6.24, -2.57, 6.38], [6.22, -6.79, 6.37], [9.2, -2.55, 6.4], [9.2, -6.8, 6.38], [12.22, -2.55, 6.37], [12.23, -6.78, 6.33], [0.24, -2.53, 6.35], [0.23, -6.78, 6.35], [3.2, -0.42, 8.47], [3.22, -4.66, 8.42], [6.21, -0.42, 8.49], [6.22, -4.71, 8.47], [9.23, -0.41, 8.54], [9.26, -4.7, 8.48], [12.24, -0.4, 8.49], [12.24, -4.66, 8.41], [0.27, -0.42, 8.5], [0.22, -4.64, 8.46], [3.11, -6.65, 10.61], [3.22, -2.64, 10.44], [5.84, -6.95, 10.49], [6.13, -2.45, 10.5], [9.45, -6.7, 10.48], [9.4, -2.67, 10.54], [12.28, -6.94, 10.65], [12.28, -2.28, 10.58], [0.26, -6.73, 10.49], [0.25, -2.55, 10.55], [1.81, -4.13, 13.03], [7.19, -4.22, 13.06], [12.76, -4.78, 13.83], [4.52, -8.53, 13.08], [10.17, -8.46, 13.02], [13.94, -8.16, 13.14], [2.74, -1.75, 14.07], [8.17, -1.63, 13.67], [12.95, -1.96, 13.97], [5.26, -5.83, 13.93], [10.51, -6.03, 14.18], [0.24, -5.97, 14.02], [3.76, -0.6, 14.46], [9.15, -8.99, 14.25], [13.62, -0.6, 14.5], [6.38, -4.75, 14.35], [11.49, -4.99, 14.87], [1.21, -4.79, 14.44], [0.43, -3.56, 15.12], [5.61, -3.5, 15.03], [10.72, -3.61, 15.16], [3.0, -7.75, 15.01], [8.29, -7.76, 14.85], [12.71, -8.03, 15.36], [4.9, -1.04, 15.51], [10.06, -1.09, 15.46], [-0.1, -1.02, 15.46], [7.44, -5.34, 15.42], [12.16, -5.55, 16.22], [2.38, -5.29, 15.46], [0.38, -2.38, 16.22], [5.44, -2.41, 16.18], [10.47, -2.43, 16.24], [2.88, -6.65, 16.19], [7.99, -6.72, 16.05], [12.73, -7.01, 16.61], [1.83, -2.14, 16.9], [6.84, -2.14, 16.94], [11.83, -2.16, 17.05], [4.32, -6.45, 16.88], [9.34, -6.46, 16.92], [14.21, -6.8, 17.17], [4.35, -2.94, 17.24], [9.34, -2.86, 17.31], [14.32, -2.85, 17.38], [6.85, -7.3, 17.04], [11.7, -7.54, 17.73], [1.84, -7.16, 17.31], [2.92, -2.71, 17.94], [7.89, -2.73, 18.01], [12.91, -2.66, 18.14], [5.48, -7.06, 17.84], [10.25, -6.97, 18.16], [0.48, -7.03, 18.17], [2.48, -4.14, 18.54], [7.44, -4.18, 18.54], [12.42, -4.02, 18.87], [5.04, -8.49, 18.45], [9.52, -8.22, 18.86], [0.17, -8.38, 19.01], [3.07, -1.64, 19.14], [7.96, -1.76, 19.32], [13.06, -1.53, 19.27], [5.69, -6.03, 19.07], [10.46, -5.77, 19.22], [0.57, -5.8, 19.2], [4.14, -9.02, 19.69], [8.73, -9.01, 20.0], [14.04, -8.98, 20.03], [6.53, -4.82, 19.71], [11.43, -4.7, 19.94], [1.63, -4.72, 19.78], [0.84, -3.48, 20.44], [5.57, -3.71, 20.36], [10.47, -3.6, 20.65], [3.38, -7.76, 20.31], [7.72, -8.01, 20.75], [13.08, -7.83, 20.65], [5.03, -1.22, 20.85], [9.81, -1.09, 21.1], [-0.2, -1.25, 21.25], [7.49, -5.38, 20.9], [12.32, -5.41, 21.09], [2.57, -5.4, 20.89], [13.64, -4.63, 10.89], [1.72, -8.85, 10.89], [11.02, -4.59, 10.89], [4.74, -4.67, 2.13], [4.72, -0.45, 2.08], [7.71, -4.66, 2.18], [7.72, -0.46, 2.17], [10.7, -4.68, 2.19], [10.69, -0.42, 2.23], [13.67, -4.65, 2.22], [13.7, -0.44, 2.14], [1.74, -4.7, 2.08], [1.71, -0.42, 2.21], [4.74, -2.55, 4.24], [4.72, -6.79, 4.24], [7.7, -2.54, 4.27], [7.71, -6.79, 4.26], [10.7, -2.54, 4.27], [10.7, -6.78, 4.27], [13.71, -2.53, 4.26], [13.7, -6.77, 4.22], [1.72, -2.54, 4.22], [1.73, -6.77, 4.22], [4.74, -0.44, 6.43], [4.73, -4.67, 6.4], [7.72, -0.44, 6.48], [7.74, -4.68, 6.45], [10.71, -0.43, 6.46], [10.69, -4.66, 6.42], [13.7, -0.42, 6.44], [13.73, -4.66, 6.39], [1.73, -0.43, 6.41], [1.72, -4.66, 6.39], [4.61, -6.77, 8.39], [4.73, -2.54, 8.43], [7.71, -6.79, 8.6], [7.76, -2.56, 8.64], [10.82, -6.79, 8.42], [10.76, -2.52, 8.48], [13.72, -6.77, 8.5], [13.72, -2.52, 8.52], [1.72, -6.75, 8.46], [1.7, -2.55, 8.49], [4.77, -4.59, 10.58], [4.46, -0.6, 11.25], [10.63, -6.71, 12.62], [10.43, -0.55, 11.21], [13.93, -6.23, 12.87], [13.98, -8.83, 11.38], [1.64, -4.68, 11.23], [2.1, -2.36, 12.59], [4.59, -6.77, 12.68], [7.8, -2.74, 12.41], [12.87, -3.28, 12.83], [7.65, -6.73, 11.61]]}, "run_times": ["search for forms and paths on the learned potential PET-MAD, 2 runs (227 atoms): 99 to 12,061 s each on 16 vCPUs (AMD EPYC 9755, Intel Xeon).", "r²SCAN relaxations of forms, paths and saddles in the DFT code, 35 runs (227 atoms): 12 to 356 s each on one H100.", "force constants on the learned potential PET-MAD, from which DFT's optimiser starts, 29 runs (227 atoms): 68 to 974 s each on 8 vCPUs (AMD EPYC, AMD EPYC 9755, Intel Xeon).", "search for forms and paths on the learned potential PET-MAD, 19 runs (127 to 227 atoms): 4 to 3,928 s each on 8 vCPUs (AMD EPYC, AMD EPYC 9755, Intel Xeon).", "r²SCAN single point, with a search for lower electronic states, in the DFT code, 20 runs (127 to 228 atoms): 43 to 125 s each on one H100.", "PBEsol stresses of the perfect crystal, for its lattice, in the DFT code (2 atoms): 8 s on 16 vCPUs (AMD EPYC).", "PBEsol single point, with a search for lower electronic states, in the DFT code, 6 runs (127 to 228 atoms): 26 to 40 s each on one H100.", "RPBE stresses of the perfect crystal, for its lattice, in the DFT code (2 atoms): 8 s on 16 vCPUs (AMD EPYC).", "RPBE single point, with a search for lower electronic states, in the DFT code, 6 runs (127 to 228 atoms): 23 to 44 s each on one H100.", "r²SCAN relaxations of forms, paths and saddles in the DFT code, 4 runs (127 atoms): 253 to 1,181 s each on 8 vCPUs (AMD EPYC, Intel Xeon).", "r²SCAN single point, with a search for lower electronic states, in the DFT code (128 atoms): 322 s on 16 vCPUs (AMD EPYC).", "PBEsol single point, with a search for lower electronic states, in the DFT code (128 atoms): 115 s on 16 vCPUs (AMD EPYC).", "RPBE single point, with a search for lower electronic states, in the DFT code (128 atoms): 113 s on 16 vCPUs (AMD EPYC)."]}